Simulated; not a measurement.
{"formula": "RbCuAl(PO4)2", "space_group": "P2_1/c", "property": "electric field gradients and quadrupole couplings", "method": {"name": "r²SCAN+U (U = 3 eV on Cu)", "program": "dft", "known_error": "In our tests on 74 crystals, none a known magnet or with a U, 83 quadrupole couplings lay typically 10% from the measured ones, but small ones can be far off, and in four salts with nearly degenerate d orbitals Fe's Mössbauer splittings were mostly 1.6 to 3 times too large."}, "notes": ["The gradients are for atoms at rest. Vzz is the tensor's principal value of largest size. A coupling is the size of eQVzz/h, for the isotope's tabulated quadrupole moment Q (Stone, IAEA, INDC(NDS)-0833, 2021). A site's number counts its element's sites in the structure's order.", "The gradients are those of the magnetic state, whose order, uneven filling of the orbitals or slight distortion can give a site a gradient or an asymmetry that the structure's symmetry forbids. Where it makes a site's atoms differ, the largest is given. An NQR line leaves out the hyperfine field of that order, which would split it.", "The remaining notes are on the crystal's structure and ground state.", "In our tests on ten oxides and oxychlorides of divalent Cu, the gap in r²SCAN with a U missed measured ones by 0.4 eV on average, and was from 1.0 too narrow to 0.4 too wide.", "r²SCAN+U can choose the wrong magnetic order, or give one to a crystal that really has none."], "caution": "Some of these results are doubtful; see the notes after them.", "structure": {"cell": {"a": 5.067, "b": 14.1, "c": 9.364, "beta": 100.24}, "sites": [["Rb", "4e", 0.2125, 0.1734, 0.2864], ["Cu", "4e", 0.2389, 0.0417, 0.9512], ["Al", "4e", 0.247, 0.6298, 0.8897], ["P", "4e", 0.2747, 0.6718, 0.5496], ["P", "4e", 0.2783, 0.0122, 0.6643], ["O", "4e", 0.0085, 0.0503, 0.6965], ["O", "4e", 0.0959, 0.5857, 0.485], ["O", "4e", 0.1596, 0.7418, 0.9594], ["O", "4e", 0.2298, 0.5782, 0.075], ["O", "4e", 0.2522, 0.688, 0.7082], ["O", "4e", 0.4103, 0.0906, 0.5868], ["O", "4e", 0.4329, 0.1594, 0.9695], ["O", "4e", 0.4516, 0.5101, 0.3128]], "relaxed_in": "r²SCAN+U (U = 3 eV on Cu)", "starting_structure": "a calculated one from the Materials Project"}, "values": {"sites": {"Rb": {"Vzz_1e21_V_per_m2": 2.13, "asymmetry": 0.26, "isotope": "87Rb", "quadrupole_coupling_size_MHz": 6.88, "highest_NQR_line_MHz": 3.48}, "Cu": {"Vzz_1e21_V_per_m2": -17.8, "asymmetry": 0.1, "Vzz_axis": "at 80° to its shortest bond (to O)", "isotope": "63Cu", "quadrupole_coupling_size_MHz": 94.7, "highest_NQR_line_MHz": 47.4}, "Al": {"Vzz_1e21_V_per_m2": 0.42, "asymmetry": 0.6, "isotope": "27Al", "quadrupole_coupling_size_MHz": 1.5, "highest_NQR_line_MHz": 0.424}, "P1": {"Vzz_1e21_V_per_m2": 1.64, "asymmetry": 0.94}, "P2": {"Vzz_1e21_V_per_m2": -1.63, "asymmetry": 0.59}, "O1": {"Vzz_1e21_V_per_m2": 9.51, "asymmetry": 0.28, "isotope": "17O", "quadrupole_coupling_size_MHz": 5.89, "highest_NQR_line_MHz": 1.74}, "O2": {"Vzz_1e21_V_per_m2": 9.34, "asymmetry": 0.85, "isotope": "17O", "quadrupole_coupling_size_MHz": 5.78, "highest_NQR_line_MHz": 1.57}, "O3": {"Vzz_1e21_V_per_m2": 10.6, "asymmetry": 0.43, "isotope": "17O", "quadrupole_coupling_size_MHz": 6.53, "highest_NQR_line_MHz": 1.9}, "O4": {"Vzz_1e21_V_per_m2": 9.76, "asymmetry": 0.08, "isotope": "17O", "quadrupole_coupling_size_MHz": 6.04, "highest_NQR_line_MHz": 1.81}, "O5": {"Vzz_1e21_V_per_m2": 10.1, "asymmetry": 0.1, "isotope": "17O", "quadrupole_coupling_size_MHz": 6.28, "highest_NQR_line_MHz": 1.88}, "O6": {"Vzz_1e21_V_per_m2": 9.84, "asymmetry": 0.47, "isotope": "17O", "quadrupole_coupling_size_MHz": 6.09, "highest_NQR_line_MHz": 1.76}, "O7": {"Vzz_1e21_V_per_m2": 9.63, "asymmetry": 0.56, "isotope": "17O", "quadrupole_coupling_size_MHz": 5.96, "highest_NQR_line_MHz": 1.7}, "O8": {"Vzz_1e21_V_per_m2": 8.84, "asymmetry": 0.92, "isotope": "17O", "quadrupole_coupling_size_MHz": 5.47, "highest_NQR_line_MHz": 1.47}}}, "ground_state": {"method": "r²SCAN+U", "program": "dft", "energy_above_hull_meV_per_atom": 0, "magnetic_order": "antiferromagnetic"}, "notes_on_the_results": {"notes": ["Among the atoms of Cu, Vzz lies along 2 different directions.", "By Löwdin's projections, Cu's d orbitals hold 9.24 electrons, and dxy + dx²−y² − (dxz + dyz)/2 − dz² is −0.69, with z along the axis of Vzz. These counts move charge from anions to cations, so they compare only between sites with like neighbours, and to about 0.03 electron. A positive imbalance makes Vzz more positive, but uneven p orbitals, which aren't counted, often outweigh it.", "Where the asymmetry is near 1, Vzz's sign and axis say little.", "The remaining notes are on the crystal's structure and ground state.", "The electrons with a U may settle in several states, and this is the lowest that a search found in this cell."]}, "run_times": {"this_property": ["r²SCAN+U single point with electric field gradients (52 atoms, 64 k-points, spin-polarised): 2.9 min on 16 vCPUs (AMD EPYC).", "r²SCAN+U single point (52 atoms, 64 k-points, spin-polarised): 3.7 min on 16 vCPUs (AMD EPYC).", "Together these used 1.8 vCPU-hours."]}}